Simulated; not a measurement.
{"formula": "SnO2", "space_group": "I4/m", "property": "refractive index and optical absorption", "method": {"name": "r²SCAN by independent particles, moved to HSE06's gap, without excitons, local fields, phonons or spin–orbit coupling", "program": "dft", "known_error": "In our tests on 54 crystals with direct gaps over 1.2 eV, it missed the refractive index measured below the gap by 3% on average, while Abbe numbers were about a quarter too high, and absorption near the edge was often only half the measured."}, "notes": ["The onsets share the error of HSE06's gap. In our tests on 31 oxides and halides of Zn, Cd, Ga, In, Ge, Sn or Sb, HSE06's gap was nearly always narrower than the measured one, by 0.55 eV on average.", "Coordinates of k are in the reciprocal axes of the conventional cell.", "The remaining notes are on the crystal's structure and ground state.", "The gap in r²SCAN is typically 20 to 30% too narrow, by our tests."], "structure": {"cell": {"a": 10.655, "c": 3.19}, "sites": [["Sn", "8h", 0.1505, 0.334, 0], ["O", "8h", 0.0412, 0.6599, 0], ["O", "8h", 0.2903, 0.6566, 0]], "relaxed_in": "r²SCAN", "starting_structure": "a calculated one from the Materials Project"}, "values": {"refractive_index_at_long_wavelengths": 1.8, "electronic_permittivity": 3.23, "refractive_index_at_589_nm": 1.83, "refractive_index_at_589_nm_by_polarisation": {"across c": 1.8, "along c": 1.88}, "birefringence_at_long_wavelengths": 0.074, "birefringence_at_589_nm": 0.074, "abbe_number": 34, "onset_of_direct_absorption_at_1_per_μm_eV": 4.38, "onset_above_band_gap_eV": 0.71, "onset_of_direct_absorption_at_10_per_μm_eV": 5.03, "direct_absorption_at_589_nm_per_μm": 0, "efficiency_of_an_ideal_solar_cell_0.5_μm_thick_by_direct_absorption_percent": 0.0}, "measured": ["Measured on SnO2 (rutile, P42/mnm): electronic permittivity 4.", "Measured on SnO2 (rutile, P42/mnm): electronic permittivity 4 (directional average).", "Measured on SnO2 (P42/mnm): refractive index 2 (mean index).", "Measured on SnO2 (cassiterite, P42/mnm): refractive index 1.997 (single crystal, at 589 nm, in the basal plane, 298 K).", "Measured on SnO2 (cassiterite, P42/mnm): refractive index 2.093 (single crystal, at 589 nm, along c).", "Measured on SnO2 (rutile, P42/mnm): refractive index 2.006.", "Measured on SnO2 (cassiterite, P42/mnm): refractive index 2.0934 (single crystal, at 589 nm, along c, yellow light).", "Measured on SnO2 (tetragonal, P42/mnm): refractive index 1.997 (293 K).", "Measured on SnO2 (cassiterite, P42/mnm): refractive index 1.997 (single crystal, at 589 nm, in the basal plane).", "Measured on SnO2 (cassiterite, P42/mnm): refractive index 2.097 (at 589 nm, along c).", "Measured on SnO2 (cassiterite (rutile), P42/mnm): size of the birefringence 0.097 (at 589 nm).", "Measured on SnO2 (cassiterite (tetragonal), P42/mnm): size of the birefringence 0.096.", "Measured on SnO2 (cassiterite, P42/mnm): size of the birefringence 0.098 (at 589 nm)."], "ground_state": {"method": "r²SCAN", "program": "dft", "energy_above_hull_meV_per_atom": 107, "magnetic_order": "none"}, "notes_on_the_results": {"notes": ["Every transition is moved up by 1.03 eV, which makes the least direct gap 3.85 eV, as in HSE06. The band gap in HSE06 is 3.67 eV, and without phonons nothing is absorbed between the two.", "The transition across r²SCAN's least direct gap, at a point near k = (0.03, 0.01, 0), is weak: its Kane energy 2|p|²/m is 0.01 eV, as a mean over polarisations (0.02 across c and 0.00 along c). That is summed over the 2 transitions within about 0.03 eV of the lowest. The first transition at that point whose mean Kane energy is 1 eV or more lies 0.54 eV higher.", "Direct absorption that is under 1 per μm, but can still matter in a thick piece, begins at the least direct gap of 3.85 eV.", "Some polarisation reaches 1 per μm at 4.37 eV, and at 4.63 eV all of them do, a spread of 0.26 eV. By axis, it is first reached at 4.37 eV across c and 4.63 eV along c.", "Up to 11 eV, the mean ε₂, smoothed by 0.1 eV, has peaks of 2.6 at 8.0 eV and 4.1 at 10.6 eV.", "The remaining notes are on the crystal's structure and ground state.", "The crystal lies 107 meV per atom above another structure of this formula, one from the Materials Project in space group P4_2/mnm."]}, "run_times": {"this_property": ["HSE06 single point with band energies (12 atoms, 81 k-points, bands at 5 k-points): 24 s on 16 vCPUs (AMD EPYC).", "r²SCAN single point with independent-particle optics (12 atoms, 96 k-points, 48-point k-mesh for the optics, 91 bands, k·p interpolation between the k-points): 71 s on 4 vCPUs (Intel Xeon).", "r²SCAN single point with independent-particle optics (12 atoms, 96 k-points, 1 k-point for the optics, 20 empty bands): 18 s on 4 vCPUs (Intel Xeon).", "Together these used 12 vCPU-minutes."]}}